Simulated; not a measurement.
{"formula": "RbInIBr", "space_group": "P4/mmm", "property": "effective masses", "method": {"name": "r²SCAN+rVV10 without spin–orbit coupling or phonons, as the bare bands' conductivity masses, averaged over each edge's carriers at 300 K", "program": "The DFT code and BoltzTraP2 26.3.1", "known_error": "In our tests against HSE06 with spin–orbit coupling, r²SCAN's mean masses were 8% off for the electrons of 12 semiconductors and 13% off for the holes of nine, which were mostly too light."}, "notes": ["A carrier's mass is the harmonic mean over directions.", "The distance to the next band is the least at one k-point, among the states within 0.1 eV of the edge.", "Spin–orbit coupling on its heavy atoms can change the masses markedly.", "The remaining notes are on the crystal's structure and ground state.", "The gap of a halide in r²SCAN+rVV10 is typically 25 to 35% too narrow, by our tests."], "structure": {"cell": {"a": 4.935, "c": 6.836}, "sites": [["Rb", "1a", 0, 0, 0], ["In", "1d", 0.5, 0.5, 0.5], ["I", "1c", 0.5, 0.5, 0], ["Br", "1b", 0, 0, 0.5]], "relaxed_in": "r²SCAN+rVV10", "starting_structure": "a calculated one from the Alexandria database"}, "values": {"electron_mass_mₑ": 0.39, "electron_masses_by_direction_mₑ": {"in the ab plane": 0.3, "along c": 0.94}, "electron_density_of_states_mass_mₑ": 0.68, "effective_density_of_conduction_states_at_300_K_per_cm3": 1.4e+19, "conduction_bottom_at": "R", "distance_to_the_next_conduction_band_eV": 0.62, "hole_mass_mₑ": 0.34, "hole_masses_by_direction_mₑ": {"in the ab plane": 0.56, "along c": 0.19}, "hole_density_of_states_mass_mₑ": 0.59, "effective_density_of_valence_states_at_300_K_per_cm3": 1.1e+19, "valence_top_at": "R", "distance_to_the_next_valence_band_eV": 1.96}, "ground_state": {"method": "r²SCAN+rVV10", "program": "dft", "energy_above_hull_meV_per_atom": 87, "magnetic_order": "none"}, "run_times": {"this_property": ["r²SCAN+rVV10 single point with band energies, 4 runs (4 atoms, 64 k-points): from 8 s (bands at 40 k-points) to 15 s (bands at 178 k-points) on 4 vCPUs (Intel Xeon), summing to 44 s.", "r²SCAN+rVV10 single point with band energies, 2 runs (4 atoms, 64 k-points, bands at 320 k-points): 5 to 9 s each on 16 vCPUs (Intel Xeon).", "BoltzTraP2, band interpolation and Boltzmann transport (4 atoms, 2 bands, 446 irreducible k-points): 13 s on 4 vCPUs (AMD EPYC).", "Together these used 7.5 vCPU-minutes."]}}